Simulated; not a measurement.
{"formula": "SrAgSF", "space_group": "P4/nmm", "property": "Seebeck coefficient against doping and temperature", "of": {"carriers": "holes"}, "method": {"name": "Boltzmann equation at a constant relaxation time, on HSE06's bands with spin–orbit coupling, as our own script fitted them to its levels and r²SCAN's", "program": "The DFT code and BoltzTraP2 26.3.1", "known_error": "In our only tests with gaps over 1 eV in r²SCAN, on three oxides and TiCoSb, whose gaps reach 2.2 eV, it fell short of all 14 measured coefficients, typically by a third. Our checks add no k-points between the lines that a note describes, so a value can occasionally be off by several times what they show, above all where many bands cross near an edge, as in a supercell."}, "notes": ["Each mass is that of one parabolic band with as many holes and the same conductivity or Seebeck coefficient.", "While one sign of carrier conducts, the coefficient depends on how the relaxation time changes with energy, and not on its length. The second set of values has scattering in proportion to the density of states, which in doped crystals missed measurements by more, nearly always falling short, and sometimes had the wrong sign.", "The highest power factor is sought among the dopings of 10¹⁷ to 10²¹ per cm³ that give the coefficient the carriers' own sign, and leave the Fermi level within 0.5 eV of the gap.", "Doping only moves the Fermi level in the static crystal's bands, which is crude at 10²¹ per cm³. Phonon drag and polarons are left out, and whether the crystal can be so doped or so heated isn't calculated.", "The remaining notes are on the crystal's structure and ground state.", "r²SCAN puts Cu's and Ag's filled d levels too high, so such a compound's gap is typically 0.6 to 1.1 eV too narrow, and can close."], "caution": "Some of these results are doubtful; see the notes after them.", "values": {"net_doping_per_cm3": [1e+18, 1e+19, 1e+20, 1e+21], "seebeck_coefficient_microvolt_per_K": {"300 K": [644, 446, 249, 69], "600 K": [706, 508, 310, 117], "900 K": [742, 543, 345, 150]}, "seebeck_coefficient_with_scattering_by_density_of_states_microvolt_per_K": {"300 K": [622, 424, 231, 59], "600 K": [689, 490, 293, 99], "900 K": [721, 522, 324, 126]}, "seebeck_coefficient_by_axis_microvolt_per_K": {"a": {"300 K": [644, 446, 249, 69], "600 K": [706, 508, 310, 117], "900 K": [741, 543, 345, 149]}, "c": {"300 K": [null, null, null, null], "600 K": [null, null, null, null], "900 K": [null, null, null, null]}}, "conductivity_over_relaxation_time_1e18_per_ohm_m_s": {"300 K": [0.025, 0.25, 2.4, 21], "600 K": [0.022, 0.22, 2.2, 20], "900 K": [0.02, 0.2, 1.9, 18]}, "conductivity_over_relaxation_time_by_axis_1e18_per_ohm_m_s": {"a": {"300 K": [0.037, 0.37, 3.6, 32], "600 K": [0.033, 0.33, 3.2, 29], "900 K": [0.029, 0.29, 2.9, 26]}, "c": {"300 K": [null, null, null, null], "600 K": [null, null, null, null], "900 K": [null, null, null, null]}}, "fermi_level_below_the_valence_band_top_eV": {"300 K": [-0.13, -0.07, -0.01, 0.1], "600 K": [-0.31, -0.19, -0.07, 0.09], "900 K": [-0.51, -0.33, -0.15, 0.06]}, "conductivity_mass_in_electron_masses": {"300 K": [1.1, 1.1, 1.2, 1.3], "600 K": [1.3, 1.3, 1.3, 1.4], "900 K": [1.4, 1.4, 1.5, 1.6]}, "seebeck_mass_in_electron_masses": {"300 K": [3.2, 3.2, 3.1, 2.4], "600 K": [2.6, 2.6, 2.6, 2.2], "900 K": [2.3, 2.3, 2.3, 2.0]}, "highest_power_factor_over_relaxation_time_1e10_W_per_m_K2_s": {"300 K": 18, "600 K": 31, "900 K": 41}, "doping_at_that_power_factor_per_cm3": {"300 K": 3e+20, "600 K": 5e+20, "900 K": 7e+20}, "seebeck_coefficient_at_that_power_factor_microvolt_per_K": {"300 K": 169, "600 K": 176, "900 K": 182}, "gap_of_these_bands_eV": 2.31}, "structure": {"origin_choice": 2, "cell": {"a": 4.066, "c": 9.117}, "sites": [["Ag", "2a", 0.75, 0.25, 0], ["Sr", "2c", 0.25, 0.25, 0.345], ["S", "2c", 0.25, 0.25, 0.8067], ["F", "2b", 0.75, 0.25, 0.5]], "relaxed_in": "r²SCAN", "starting_structure": "a calculated one from the Materials Project"}, "ground_state": {"method": "r²SCAN", "program": "dft", "energy_above_hull_meV_per_atom": 0, "magnetic_order": "none"}, "notes_on_the_results": {"notes": ["The bands are r²SCAN's, corrected by a fit to HSE06's own levels at 49 k-points. Near the edges the fit misses a point that is left out of it by about 1 meV, on average.", "The bands have a gap of 2.31 eV, against a gap of 1.68 eV in r²SCAN with spin–orbit coupling.", "Within 0.3 eV of their top, the valence bands have maxima at Γ (one valley, shared by 2 bands).", "The sums count the calculated bands' states within 1.2 eV of the band edges, with BoltzTraP2's limit on the Fermi function's argument (fd._FD_XMAX) set to 60. For the second set, our script finds the mean squared velocity at each energy in bins of 0.005 meV, on up to eight randomly shifted k-meshes.", "BoltzTraP2 interpolated the bands from 512 k-points that symmetry leaves distinct, and misses further points near the edges by about 1 meV. The crystal's lattice planes lie up to 9.1 Å apart, so each k-point near a band edge was put on a line of 16 across the zone, at right angles to those planes. As a check, the sums were repeated with lines of half as many, and with a Fourier series that is smoother from one line to the next, each time with other random shifts. That changes the given tables of Seebeck coefficients and conductivities by 5% or less, with a coefficient's size taken as at least 86 μV/K and at most 500. Any that it changes by over 5%, or doesn't give, is null, as is an axis's coefficient wherever its conductivity is. So is any mass or power factor that rests on one, or itself changes by over 10%, or whose best doping isn't settled. The values along an axis are null wherever it conducts under 2% as well as the best, since the fit's errors of a few meV can exceed the bands' own dispersion along it.", "The values without an axis are for grains of all orientations side by side. It can conduct under 5% as well along c as it does at best, so the coefficient there is of little use."]}, "run_times": {"this_property": ["r²SCAN+SOC single point with band energies, 6 runs (8 atoms, 64 k-points): from 13 s (bands at 40 k-points) to 26 s (bands at 118 k-points) on 16 vCPUs, summing to 2.0 min.", "r²SCAN+SOC single point with band energies (8 atoms, 64 k-points, bands at 10 k-points): 14 s on 4 vCPUs (AMD EPYC).", "Gaussian-process model of a hybrid's correction to the bands, 3 runs: 1 s each on 4 vCPUs (Intel Xeon), summing to 3 s.", "HSE06+SOC single point with band energies, 2 runs (8 atoms, 32 k-points, light settings): 65 s (bands at 17 k-points) and 98 s (bands at 22 k-points) on 16 vCPUs (AMD EPYC).", "BoltzTraP2, band interpolation and Boltzmann transport, 3 runs (8 atoms, 5 bands): from 14 s to 18 s (both of those: 512 irreducible k-points) on 4 vCPUs (AMD EPYC), summing to 48 s.", "BoltzTraP2, band interpolation and search for valleys (8 atoms, 5 bands, 163 irreducible k-points): 4 s on 4 vCPUs (AMD EPYC).", "Together these used 81 vCPU-minutes."]}}